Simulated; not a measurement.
{"material": "amorphous Ge₀.₆Al₀.₄O₁.₈ on 4H-SiC", "family": "amorphous insulators on GaN and silicon carbide", "design": {"channel": "4H-SiC", "host": "Ge", "guest": "Al", "share": 0.4, "nitrogen": 0}, "what": "one periodic stack of amorphous Ge₀.₆Al₀.₄O₁.₈ and 4H-SiC(0001), with two interfaces", "formula": "Al16C120Ge24H24O84Si120", "method": "Quenched from the melt with the learned potential PET-MAD, and partly relaxed in r²SCAN with the channel's inner planes held. The barriers use this stack's line-up, HSE06 edges for the channel, and dielectric-dependent PBE0 edges for the vibrating glass. The channel is two mirrored halves, whose backs are capped with hydrogen and face each other across a gap.", "check_against_measurements": {"summary": "Barriers for holes were compared with 18 photoemission values from three groups, mostly of simple oxides on GaN. A change of insulator within one group's values was 0.63 eV off, against 1.03 eV for predicting no change, but among the metal oxides alone it was hardly better than predicting no change. Barriers for electrons failed the same check (1.6 eV off, no better than no change), and oxynitrides, the interface's own dipole and the other properties are unchecked.", "properties": {"barrier for holes": {"bar": "missed, with an error in a change of 0.63 eV, where 0.5 was allowed and predicting no change gives 1.03", "least_change_taken_as_resolved": "0.65 eV"}}, "failed": {"barrier for electrons": "an error in a change of 1.63 eV, against a bar of 0.50 and 1.60 for predicting no change"}}, "known_limit": "Against 12 measured cases on GaN and SiC, ten of this method's conduction edges were within about 0.8 eV, as often high as low. MgO's was about 3 eV too low, and that of an oxide of Al and Ti 1.5 eV too high. So a change in the barrier for electrons between insulators was no better than predicting none.", "caveats": ["By our own rule, a cell is partly crystallised if its cations' strongest Bragg peak is over half a perfect crystal's. Glassy ones have 0.15 to 0.4 of it, and some lie between.", "The hybrid's gaps of these glasses can miss those of real films by about 2 eV either way. Silica's is 9.9 eV against a measured 8.9 (Afanas'ev and Stesmans, 2000), and MgO's barriers on GaN are 2.3 eV for holes and 0.1 for electrons, against a measured 1.2 and 2.8 (Supardan and colleagues, 2019)."], "quench_ps": 14.1, "partly_crystallised": false, "strongest_bragg_peak_of_the_cations": 0.219, "barriers_ev": {"electrons": 1.01, "holes": 2.513}, "r2scan_gap_at_one_k_point_ev": 0.006, "largest_force_left_ev_angstrom": 0.066, "structure_from_learned_potential": {"lattice_angstrom": [[9.228, 5.328, 0.0], [-9.228, 5.328, 0.0], [0.0, 0.0, 47.159]], "sites_fractional": [["Si", 0.9997, 0.496, 0.5818], ["Si", 0.1699, 0.8332, 0.5826], ["Si", 0.0087, 0.0032, 0.5824], ["Si", 0.1698, 0.335, 0.5811], ["Si", 0.3338, 0.6641, 0.582], ["Si", 0.3357, 0.1741, 0.5777], ["Si", 0.4999, 0.5025, 0.5783], ["Si", 0.6668, 0.8314, 0.5826], ["Si", 0.4977, 0.003, 0.5822], ["Si", 0.6646, 0.334, 0.5813], ["Si", 0.8319, 0.6623, 0.5833], ["Si", 0.8358, 0.1628, 0.582], ["C", 0.1672, 0.6659, 0.5684], ["C", 0.3328, 0.002, 0.5675], ["C", 0.1675, 0.169, 0.5663], ["C", 0.3331, 0.5005, 0.5663], ["C", 0.5011, 0.8355, 0.5691], ["C", 0.5036, 0.337, 0.5656], ["C", 0.6691, 0.6687, 0.5677], ["C", 0.8354, 0.9968, 0.5688], ["C", 0.6686, 0.1668, 0.5691], ["C", 0.8334, 0.4982, 0.5682], ["C", 0.0009, 0.8311, 0.5695], ["C", 0.0001, 0.33, 0.5679], ["Si", 0.1666, 0.6665, 0.5284], ["Si", 0.3328, 0.9996, 0.5278], ["Si", 0.1662, 0.167, 0.5273], ["Si", 0.3327, 0.5, 0.5273], ["Si", 0.5003, 0.8338, 0.5286], ["Si", 0.5009, 0.3342, 0.5267], ["Si", 0.6677, 0.6677, 0.528], ["Si", 0.8337, 0.9992, 0.5285], ["Si", 0.6672, 0.1667, 0.5285], ["Si", 0.8333, 0.4999, 0.5283], ["Si", 0.0, 0.8326, 0.5289], ["Si", 0.9998, 0.3325, 0.5281], ["C", 0.1667, 0.5, 0.5145], ["C", 0.3333, 0.8333, 0.5145], ["C", 0.1667, 1.0, 0.5145], ["C", 0.3333, 0.3333, 0.5145], ["C", 0.5, 0.6667, 0.5145], ["C", 0.5, 0.1667, 0.5145], ["C", 0.6667, 0.5, 0.5145], ["C", 0.8333, 0.8333, 0.5145], ["C", 0.6667, 1.0, 0.5145], ["C", 0.8333, 0.3333, 0.5145], ["C", 0.0, 0.6667, 0.5145], ["C", 0.0, 0.1667, 0.5145], ["Si", 0.1667, 0.5, 0.4743], ["Si", 0.3333, 0.8333, 0.4743], ["Si", 0.1667, 1.0, 0.4743], ["Si", 0.3333, 0.3333, 0.4743], ["Si", 0.5, 0.6667, 0.4743], ["Si", 0.5, 0.1667, 0.4743], ["Si", 0.6667, 0.5, 0.4743], ["Si", 0.8333, 0.8333, 0.4743], ["Si", 0.6667, 1.0, 0.4743], ["Si", 0.8333, 0.3333, 0.4743], ["Si", 0.0, 0.6667, 0.4743], ["Si", 0.0, 0.1667, 0.4743], ["C", 0.1667, 0.6667, 0.4609], ["C", 0.3333, 0.0, 0.4609], ["C", 0.1667, 0.1667, 0.4609], ["C", 0.3333, 0.5, 0.4609], ["C", 0.5, 0.8333, 0.4609], ["C", 0.5, 0.3333, 0.4609], ["C", 0.6667, 0.6667, 0.4609], ["C", 0.8333, 0.0, 0.4609], ["C", 0.6667, 0.1667, 0.4609], ["C", 0.8333, 0.5, 0.4609], ["C", 0.0, 0.8333, 0.4609], ["C", 0.0, 0.3333, 0.4609], ["Si", 0.1667, 0.6667, 0.4209], ["Si", 0.3333, 0.0, 0.4209], ["Si", 0.1667, 0.1667, 0.4209], ["Si", 0.3333, 0.5, 0.4209], ["Si", 0.5, 0.8333, 0.4209], ["Si", 0.5, 0.3333, 0.4209], ["Si", 0.6667, 0.6667, 0.4209], ["Si", 0.8333, 0.0, 0.4209], ["Si", 0.6667, 0.1667, 0.4209], ["Si", 0.8333, 0.5, 0.4209], ["Si", 0.0, 0.8333, 0.4209], ["Si", 0.0, 0.3333, 0.4209], ["C", 1.0, 0.5, 0.4077], ["C", 0.1667, 0.8333, 0.4077], ["C", 0.0, 0.0, 0.4077], ["C", 0.1667, 0.3333, 0.4077], ["C", 0.3333, 0.6667, 0.4077], ["C", 0.3333, 0.1667, 0.4077], ["C", 0.5, 0.5, 0.4077], ["C", 0.6667, 0.8333, 0.4077], ["C", 0.5, 1.0, 0.4077], ["C", 0.6667, 0.3333, 0.4077], ["C", 0.8333, 0.6667, 0.4077], ["C", 0.8333, 0.1667, 0.4077], ["Si", 1.0, 0.5, 0.3675], ["Si", 0.1667, 0.8333, 0.3675], ["Si", 0.0, 0.0, 0.3675], ["Si", 0.1667, 0.3333, 0.3675], ["Si", 0.3333, 0.6667, 0.3675], ["Si", 0.3333, 0.1667, 0.3675], ["Si", 0.5, 0.5, 0.3675], ["Si", 0.6667, 0.8333, 0.3675], ["Si", 0.5, 1.0, 0.3675], ["Si", 0.6667, 0.3333, 0.3675], ["Si", 0.8333, 0.6667, 0.3675], ["Si", 0.8333, 0.1667, 0.3675], ["C", 0.1667, 0.6667, 0.3542], ["C", 0.3333, 0.0, 0.3542], ["C", 0.1667, 0.1667, 0.3542], ["C", 0.3333, 0.5, 0.3542], ["C", 0.5, 0.8333, 0.3542], ["C", 0.5, 0.3333, 0.3542], ["C", 0.6667, 0.6667, 0.3542], ["C", 0.8333, 0.0, 0.3542], ["C", 0.6667, 0.1667, 0.3542], ["C", 0.8333, 0.5, 0.3542], ["C", 0.0, 0.8333, 0.3542], ["C", 0.0, 0.3333, 0.3542], ["H", 0.1667, 0.6667, 0.3315], ["H", 0.3333, 0.0, 0.3315], ["H", 0.1667, 0.1667, 0.3315], ["H", 0.3333, 0.5, 0.3315], ["H", 0.5, 0.8333, 0.3315], ["H", 0.5, 0.3333, 0.3315], ["H", 0.6667, 0.6667, 0.3315], ["H", 0.8333, 0.0, 0.3315], ["H", 0.6667, 0.1667, 0.3315], ["H", 0.8333, 0.5, 0.3315], ["H", 0.0, 0.8333, 0.3315], ["H", 0.0, 0.3333, 0.3315], ["Si", 0.0016, 0.5037, 0.0002], ["Si", 0.1705, 0.8392, 0.0006], ["Si", 0.0038, 0.0071, 0.0004], ["Si", 0.1633, 0.3384, 0.0016], ["Si", 0.3304, 0.6711, 0.9986], ["Si", 0.3335, 0.1732, 0.0], ["Si", 0.4976, 0.5023, 0.9983], ["Si", 0.6645, 0.8411, 0.9987], ["Si", 0.5, 0.0027, 0.9995], ["Si", 0.6731, 0.3373, 0.9979], ["Si", 0.8344, 0.6794, 0.9972], ["Si", 0.8345, 0.1674, 0.0013], ["C", 0.1666, 0.6702, 0.0137], ["C", 0.3359, 0.0069, 0.0136], ["C", 0.1673, 0.1717, 0.0143], ["C", 0.3333, 0.5061, 0.0133], ["C", 0.4971, 0.8354, 0.0132], ["C", 0.5037, 0.3375, 0.0122], ["C", 0.6652, 0.6716, 0.0116], ["C", 0.8347, 0.001, 0.0138], ["C", 0.6661, 0.1679, 0.0134], ["C", 0.8353, 0.5096, 0.0118], ["C", 0.0019, 0.8386, 0.013], ["C", 0.9977, 0.3366, 0.0149], ["Si", 0.1667, 0.6669, 0.0533], ["Si", 0.3343, 0.0016, 0.0533], ["Si", 0.1666, 0.1672, 0.0536], ["Si", 0.3338, 0.5018, 0.053], ["Si", 0.4994, 0.8332, 0.0529], ["Si", 0.5011, 0.334, 0.0525], ["Si", 0.6663, 0.6673, 0.0522], ["Si", 0.8335, 0.9998, 0.0534], ["Si", 0.666, 0.1668, 0.053], ["Si", 0.8334, 0.5022, 0.0523], ["Si", 0.9998, 0.8336, 0.053], ["Si", 0.9995, 0.3339, 0.0539], ["C", 0.1667, 0.5, 0.0666], ["C", 0.3333, 0.8333, 0.0666], ["C", 0.1667, 1.0, 0.0666], ["C", 0.3333, 0.3333, 0.0666], ["C", 0.5, 0.6667, 0.0666], ["C", 0.5, 0.1667, 0.0666], ["C", 0.6667, 0.5, 0.0666], ["C", 0.8333, 0.8333, 0.0666], ["C", 0.6667, 1.0, 0.0666], ["C", 0.8333, 0.3333, 0.0666], ["C", 0.0, 0.6667, 0.0666], ["C", 0.0, 0.1667, 0.0666], ["Si", 0.1667, 0.5, 0.1068], ["Si", 0.3333, 0.8333, 0.1068], ["Si", 0.1667, 1.0, 0.1068], ["Si", 0.3333, 0.3333, 0.1068], ["Si", 0.5, 0.6667, 0.1068], ["Si", 0.5, 0.1667, 0.1068], ["Si", 0.6667, 0.5, 0.1068], ["Si", 0.8333, 0.8333, 0.1068], ["Si", 0.6667, 1.0, 0.1068], ["Si", 0.8333, 0.3333, 0.1068], ["Si", 0.0, 0.6667, 0.1068], ["Si", 0.0, 0.1667, 0.1068], ["C", 0.1667, 0.6667, 0.1202], ["C", 0.3333, 0.0, 0.1202], ["C", 0.1667, 0.1667, 0.1202], ["C", 0.3333, 0.5, 0.1202], ["C", 0.5, 0.8333, 0.1202], ["C", 0.5, 0.3333, 0.1202], ["C", 0.6667, 0.6667, 0.1202], ["C", 0.8333, 0.0, 0.1202], ["C", 0.6667, 0.1667, 0.1202], ["C", 0.8333, 0.5, 0.1202], ["C", 0.0, 0.8333, 0.1202], ["C", 0.0, 0.3333, 0.1202], ["Si", 0.1667, 0.6667, 0.1602], ["Si", 0.3333, 0.0, 0.1602], ["Si", 0.1667, 0.1667, 0.1602], ["Si", 0.3333, 0.5, 0.1602], ["Si", 0.5, 0.8333, 0.1602], ["Si", 0.5, 0.3333, 0.1602], ["Si", 0.6667, 0.6667, 0.1602], ["Si", 0.8333, 0.0, 0.1602], ["Si", 0.6667, 0.1667, 0.1602], ["Si", 0.8333, 0.5, 0.1602], ["Si", 0.0, 0.8333, 0.1602], ["Si", 0.0, 0.3333, 0.1602], ["C", 1.0, 0.5, 0.1734], ["C", 0.1667, 0.8333, 0.1734], ["C", 0.0, 0.0, 0.1734], ["C", 0.1667, 0.3333, 0.1734], ["C", 0.3333, 0.6667, 0.1734], ["C", 0.3333, 0.1667, 0.1734], ["C", 0.5, 0.5, 0.1734], ["C", 0.6667, 0.8333, 0.1734], ["C", 0.5, 1.0, 0.1734], ["C", 0.6667, 0.3333, 0.1734], ["C", 0.8333, 0.6667, 0.1734], ["C", 0.8333, 0.1667, 0.1734], ["Si", 1.0, 0.5, 0.2136], ["Si", 0.1667, 0.8333, 0.2136], ["Si", 0.0, 0.0, 0.2136], ["Si", 0.1667, 0.3333, 0.2136], ["Si", 0.3333, 0.6667, 0.2136], ["Si", 0.3333, 0.1667, 0.2136], ["Si", 0.5, 0.5, 0.2136], ["Si", 0.6667, 0.8333, 0.2136], ["Si", 0.5, 1.0, 0.2136], ["Si", 0.6667, 0.3333, 0.2136], ["Si", 0.8333, 0.6667, 0.2136], ["Si", 0.8333, 0.1667, 0.2136], ["C", 0.1667, 0.6667, 0.2269], ["C", 0.3333, 0.0, 0.2269], ["C", 0.1667, 0.1667, 0.2269], ["C", 0.3333, 0.5, 0.2269], ["C", 0.5, 0.8333, 0.2269], ["C", 0.5, 0.3333, 0.2269], ["C", 0.6667, 0.6667, 0.2269], ["C", 0.8333, 0.0, 0.2269], ["C", 0.6667, 0.1667, 0.2269], ["C", 0.8333, 0.5, 0.2269], ["C", 0.0, 0.8333, 0.2269], ["C", 0.0, 0.3333, 0.2269], ["H", 0.1667, 0.6667, 0.2496], ["H", 0.3333, 0.0, 0.2496], ["H", 0.1667, 0.1667, 0.2496], ["H", 0.3333, 0.5, 0.2496], ["H", 0.5, 0.8333, 0.2496], ["H", 0.5, 0.3333, 0.2496], ["H", 0.6667, 0.6667, 0.2496], ["H", 0.8333, 0.0, 0.2496], ["H", 0.6667, 0.1667, 0.2496], ["H", 0.8333, 0.5, 0.2496], ["H", 0.0, 0.8333, 0.2496], ["H", 0.0, 0.3333, 0.2496], ["Ge", 0.8175, 0.9571, 0.7063], ["Ge", 0.296, 0.3772, 0.8937], ["O", 0.2107, 0.4442, 0.759], ["O", 0.971, 0.9459, 0.7114], ["Al", 0.6425, 0.1711, 0.846], ["Al", 0.4564, 0.4483, 0.6845], ["O", 0.4674, 0.3486, 0.714], ["O", 0.4775, 0.4259, 0.895], ["O", 0.6672, 0.8289, 0.6176], ["O", 0.1884, 0.8381, 0.6171], ["Ge", 0.3367, 0.8558, 0.9431], ["O", 0.7785, 0.7354, 0.6682], ["O", 0.838, 0.7122, 0.9626], ["O", 0.4077, 0.905, 0.6668], ["O", 0.6373, 0.3324, 0.6156], ["O", 0.3005, 0.9816, 0.922], ["O", 0.925, 0.5611, 0.6667], ["O", 0.8307, 0.2743, 0.8599], ["O", 0.1626, 0.343, 0.9676], ["Ge", 0.8901, 0.1304, 0.6498], ["O", 0.2855, 0.077, 0.6555], ["O", 0.143, 0.661, 0.7764], ["O", 0.8296, 0.1453, 0.6166], ["O", 0.6919, 0.1027, 0.7622], ["Al", 0.6744, 0.983, 0.9345], ["O", 0.3405, 0.3468, 0.6547], ["O", 0.881, 0.2814, 0.665], ["Ge", 0.5051, 0.9768, 0.7598], ["Ge", 0.6116, 0.4117, 0.8761], ["Ge", 0.8697, 0.8303, 0.7953], ["Ge", 0.0521, 0.8478, 0.7221], ["O", 0.9744, 0.0018, 0.7791], ["O", 0.908, 0.8278, 0.8312], ["Ge", 0.7164, 0.2681, 0.7759], ["O", 0.1822, 0.7055, 0.9214], ["Al", 0.8232, 0.308, 0.8957], ["O", 0.7953, 0.9266, 0.919], ["Al", 0.9123, 0.3936, 0.83], ["O", 0.7024, 0.3355, 0.9647], ["O", 0.7324, 0.1625, 0.9202], ["O", 0.0481, 0.1515, 0.6628], ["O", 0.2671, 0.8767, 0.8726], ["O", 0.2365, 0.2262, 0.9192], ["Ge", 0.4231, 0.8584, 0.8777], ["Ge", 0.4972, 0.3557, 0.6319], ["O", 0.5596, 0.9929, 0.8572], ["O", 0.7417, 0.256, 0.8127], ["O", 0.9553, 0.6617, 0.7295], ["O", 0.3162, 0.1835, 0.9656], ["Al", 0.2026, 0.532, 0.7005], ["O", 0.1899, 0.855, 0.9667], ["O", 0.0263, 0.436, 0.7136], ["O", 0.0417, 0.0283, 0.6157], ["O", 0.2271, 0.3827, 0.8616], ["O", 0.3437, 0.2061, 0.612], ["Al", 0.7973, 0.5937, 0.6531], ["Al", 0.3091, 0.503, 0.6382], ["O", 0.338, 0.6478, 0.6156], ["Al", 0.2026, 0.0601, 0.9382], ["O", 0.2238, 0.0544, 0.8066], ["O", 0.708, 0.2871, 0.7098], ["O", 0.4942, 0.9882, 0.9645], ["Al", 0.185, 0.1577, 0.6395], ["Ge", 0.5904, 0.7381, 0.7567], ["O", 0.3183, 0.4582, 0.7076], ["O", 0.1573, 0.9291, 0.7526], ["O", 0.3541, 0.6097, 0.8094], ["Al", 0.5474, 0.2498, 0.7255], ["O", 0.1728, 0.8771, 0.6952], ["Ge", 0.6523, 0.768, 0.6524], ["O", 0.607, 0.4491, 0.6621], ["Al", 0.2735, 0.5425, 0.8426], ["Al", 0.8382, 0.3098, 0.948], ["O", 0.8169, 0.6459, 0.6169], ["Ge", 0.3324, 0.8746, 0.7006], ["Ge", 0.8663, 0.2894, 0.7037], ["O", 0.0462, 0.9069, 0.9212], ["O", 0.9735, 0.3967, 0.9186], ["Ge", 0.883, 0.869, 0.9413], ["O", 0.4819, 0.6228, 0.6634], ["O", 0.5484, 0.2592, 0.8545], ["O", 0.4749, 0.4856, 0.9646], ["O", 0.2976, 0.7097, 0.7127], ["O", 0.8632, 0.1312, 0.7157], ["O", 0.6967, 0.7988, 0.787], ["O", 0.0158, 0.0117, 0.9652], ["Ge", 0.1366, 0.8231, 0.9001], ["O", 0.2679, 0.2274, 0.7544], ["O", 0.4846, 0.0153, 0.6164], ["Ge", 0.3442, 0.4073, 0.7426], ["O", 0.183, 0.341, 0.6156], ["O", 0.8757, 0.6788, 0.7825], ["O", 0.6692, 0.8661, 0.965], ["O", 0.1781, 0.5073, 0.6629], ["O", 0.3115, 0.6792, 0.9636], ["O", 0.9952, 0.4794, 0.6153], ["Ge", 0.8775, 0.6711, 0.8502], ["Ge", 0.2027, 0.5404, 0.7878], ["O", 0.4828, 0.8768, 0.9156], ["O", 0.8388, 0.1672, 0.9673], ["O", 0.0053, 0.4866, 0.9659], ["O", 0.7488, 0.9605, 0.6693], ["O", 0.3592, 0.6807, 0.8673], ["O", 0.5114, 0.5509, 0.7551], ["O", 0.4491, 0.0238, 0.7259], ["O", 0.9256, 0.5595, 0.8326], ["O", 0.8886, 0.419, 0.7694], ["O", 0.9723, 0.7184, 0.8822], ["Al", 0.1404, 0.5263, 0.9362], ["O", 0.5776, 0.2855, 0.7619], ["Ge", 0.1621, 0.0699, 0.7736], ["Ge", 0.2728, 0.9155, 0.8124], ["Ge", 0.9663, 0.6069, 0.7641], ["O", 0.6726, 0.8128, 0.7233], ["O", 0.275, 0.4779, 0.922], ["O", 0.4937, 0.5008, 0.6131], ["Ge", 0.3327, 0.961, 0.6395], ["Al", 0.3115, 0.3625, 0.9482], ["O", 0.4655, 0.7983, 0.7596], ["Al", 0.0036, 0.4739, 0.6514], ["O", 0.0925, 0.4443, 0.8197], ["O", 0.6918, 0.576, 0.857], ["O", 0.4314, 0.0092, 0.7892], ["O", 0.7373, 0.4098, 0.899]]}, "structure_after_r2scan": {"lattice_angstrom": [[9.228, 5.328, 0.0], [-9.228, 5.328, 0.0], [0.0, 0.0, 47.159]], "sites_fractional": [["Si", 0.9994, 0.4945, 0.5822], ["Si", 0.1698, 0.8316, 0.5826], ["Si", 0.0087, 0.0019, 0.5825], ["Si", 0.1694, 0.3338, 0.5812], ["Si", 0.3338, 0.6625, 0.5823], ["Si", 0.3348, 0.1714, 0.578], ["Si", 0.4992, 0.5005, 0.5786], ["Si", 0.6666, 0.8295, 0.5829], ["Si", 0.4975, 0.001, 0.5824], ["Si", 0.664, 0.3321, 0.5813], ["Si", 0.832, 0.6609, 0.5835], ["Si", 0.8354, 0.1609, 0.5823], ["C", 0.166, 0.6634, 0.5686], ["C", 0.332, 0.9998, 0.5676], ["C", 0.1665, 0.167, 0.5664], ["C", 0.3324, 0.4987, 0.5664], ["C", 0.5001, 0.8332, 0.5694], ["C", 0.502, 0.3346, 0.5658], ["C", 0.6681, 0.6662, 0.568], ["C", 0.8346, 0.9946, 0.569], ["C", 0.6678, 0.1646, 0.5693], ["C", 0.8327, 0.4963, 0.5683], ["C", 0.9999, 0.8289, 0.5696], ["C", 0.9989, 0.3278, 0.5681], ["Si", 0.1668, 0.6664, 0.5285], ["Si", 0.3331, 0.9997, 0.5278], ["Si", 0.1665, 0.1672, 0.5273], ["Si", 0.333, 0.5001, 0.5274], ["Si", 0.5004, 0.8337, 0.5287], ["Si", 0.501, 0.3342, 0.5269], ["Si", 0.6679, 0.6676, 0.5281], ["Si", 0.8339, 0.9991, 0.5286], ["Si", 0.6675, 0.1667, 0.5286], ["Si", 0.8336, 0.4999, 0.5284], ["Si", 0.0002, 0.8326, 0.5289], ["Si", 0.0, 0.3325, 0.5282], ["C", 0.1667, 0.5, 0.5145], ["C", 0.3333, 0.8333, 0.5145], ["C", 0.1667, 1.0, 0.5145], ["C", 0.3333, 0.3333, 0.5145], ["C", 0.5, 0.6667, 0.5145], ["C", 0.5, 0.1667, 0.5145], ["C", 0.6667, 0.5, 0.5145], ["C", 0.8333, 0.8333, 0.5145], ["C", 0.6667, 1.0, 0.5145], ["C", 0.8333, 0.3333, 0.5145], ["C", 0.0, 0.6667, 0.5145], ["C", 0.0, 0.1667, 0.5145], ["Si", 0.1667, 0.5, 0.4743], ["Si", 0.3333, 0.8333, 0.4743], ["Si", 0.1667, 1.0, 0.4743], ["Si", 0.3333, 0.3333, 0.4743], ["Si", 0.5, 0.6667, 0.4743], ["Si", 0.5, 0.1667, 0.4743], ["Si", 0.6667, 0.5, 0.4743], ["Si", 0.8333, 0.8333, 0.4743], ["Si", 0.6667, 1.0, 0.4743], ["Si", 0.8333, 0.3333, 0.4743], ["Si", 0.0, 0.6667, 0.4743], ["Si", 0.0, 0.1667, 0.4743], ["C", 0.1667, 0.6667, 0.4609], ["C", 0.3333, 0.0, 0.4609], ["C", 0.1667, 0.1667, 0.4609], ["C", 0.3333, 0.5, 0.4609], ["C", 0.5, 0.8333, 0.4609], ["C", 0.5, 0.3333, 0.4609], ["C", 0.6667, 0.6667, 0.4609], ["C", 0.8333, 0.0, 0.4609], ["C", 0.6667, 0.1667, 0.4609], ["C", 0.8333, 0.5, 0.4609], ["C", 0.0, 0.8333, 0.4609], ["C", 0.0, 0.3333, 0.4609], ["Si", 0.1667, 0.6667, 0.4209], ["Si", 0.3333, 0.0, 0.4209], ["Si", 0.1667, 0.1667, 0.4209], ["Si", 0.3333, 0.5, 0.4209], ["Si", 0.5, 0.8333, 0.4209], ["Si", 0.5, 0.3333, 0.4209], ["Si", 0.6667, 0.6667, 0.4209], ["Si", 0.8333, 0.0, 0.4209], ["Si", 0.6667, 0.1667, 0.4209], ["Si", 0.8333, 0.5, 0.4209], ["Si", 0.0, 0.8333, 0.4209], ["Si", 0.0, 0.3333, 0.4209], ["C", 1.0, 0.5, 0.4077], ["C", 0.1667, 0.8333, 0.4077], ["C", 0.0, 0.0, 0.4077], ["C", 0.1667, 0.3333, 0.4077], ["C", 0.3333, 0.6667, 0.4077], ["C", 0.3333, 0.1667, 0.4077], ["C", 0.5, 0.5, 0.4077], ["C", 0.6667, 0.8333, 0.4077], ["C", 0.5, 1.0, 0.4077], ["C", 0.6667, 0.3333, 0.4077], ["C", 0.8333, 0.6667, 0.4077], ["C", 0.8333, 0.1667, 0.4077], ["Si", 1.0, 0.5, 0.3675], ["Si", 0.1667, 0.8333, 0.3675], ["Si", 0.0, 0.0, 0.3675], ["Si", 0.1667, 0.3333, 0.3675], ["Si", 0.3333, 0.6667, 0.3675], ["Si", 0.3333, 0.1667, 0.3675], ["Si", 0.5, 0.5, 0.3675], ["Si", 0.6667, 0.8333, 0.3675], ["Si", 0.5, 1.0, 0.3675], ["Si", 0.6667, 0.3333, 0.3675], ["Si", 0.8333, 0.6667, 0.3675], ["Si", 0.8333, 0.1667, 0.3675], ["C", 0.1667, 0.6667, 0.3542], ["C", 0.3333, 0.0, 0.3542], ["C", 0.1667, 0.1667, 0.3542], ["C", 0.3333, 0.5, 0.3542], ["C", 0.5, 0.8333, 0.3542], ["C", 0.5, 0.3333, 0.3542], ["C", 0.6667, 0.6667, 0.3542], ["C", 0.8333, 0.0, 0.3542], ["C", 0.6667, 0.1667, 0.3542], ["C", 0.8333, 0.5, 0.3542], ["C", 0.0, 0.8333, 0.3542], ["C", 0.0, 0.3333, 0.3542], ["H", 0.1667, 0.6667, 0.3315], ["H", 0.3333, 0.0, 0.3315], ["H", 0.1667, 0.1667, 0.3315], ["H", 0.3333, 0.5, 0.3315], ["H", 0.5, 0.8333, 0.3315], ["H", 0.5, 0.3333, 0.3315], ["H", 0.6667, 0.6667, 0.3315], ["H", 0.8333, 0.0, 0.3315], ["H", 0.6667, 0.1667, 0.3315], ["H", 0.8333, 0.5, 0.3315], ["H", 0.0, 0.8333, 0.3315], ["H", 0.0, 0.3333, 0.3315], ["Si", 0.0012, 0.5012, 0.9998], ["Si", 0.1696, 0.8373, 0.0003], ["Si", 0.0027, 0.0039, 0.9999], ["Si", 0.1632, 0.337, 0.0012], ["Si", 0.3307, 0.6686, 0.9989], ["Si", 0.3329, 0.17, 0.0001], ["Si", 0.497, 0.4992, 0.9982], ["Si", 0.6642, 0.8396, 0.9984], ["Si", 0.4987, 0.9996, 0.9992], ["Si", 0.6729, 0.3344, 0.9977], ["Si", 0.8339, 0.6759, 0.9972], ["Si", 0.8357, 0.1663, 0.0014], ["C", 0.1653, 0.6678, 0.0134], ["C", 0.3345, 0.0038, 0.0135], ["C", 0.1659, 0.1693, 0.0138], ["C", 0.3324, 0.503, 0.0134], ["C", 0.4963, 0.8325, 0.0132], ["C", 0.503, 0.3339, 0.0122], ["C", 0.6637, 0.6683, 0.0113], ["C", 0.8338, 0.9982, 0.0137], ["C", 0.6649, 0.1644, 0.0133], ["C", 0.8339, 0.5061, 0.0116], ["C", 0.0004, 0.8354, 0.0128], ["C", 0.9978, 0.3349, 0.0149], ["Si", 0.1667, 0.6669, 0.0531], ["Si", 0.3345, 0.0015, 0.0532], ["Si", 0.1665, 0.1671, 0.0534], ["Si", 0.334, 0.5017, 0.053], ["Si", 0.4996, 0.8332, 0.053], ["Si", 0.5015, 0.3338, 0.0525], ["Si", 0.6664, 0.6672, 0.0522], ["Si", 0.8338, 0.9998, 0.0533], ["Si", 0.666, 0.1665, 0.053], ["Si", 0.8338, 0.502, 0.0523], ["Si", 0.0001, 0.8336, 0.0529], ["Si", 0.0001, 0.3341, 0.0539], ["C", 0.1667, 0.5, 0.0666], ["C", 0.3333, 0.8333, 0.0666], ["C", 0.1667, 1.0, 0.0666], ["C", 0.3333, 0.3333, 0.0666], ["C", 0.5, 0.6667, 0.0666], ["C", 0.5, 0.1667, 0.0666], ["C", 0.6667, 0.5, 0.0666], ["C", 0.8333, 0.8333, 0.0666], ["C", 0.6667, 1.0, 0.0666], ["C", 0.8333, 0.3333, 0.0666], ["C", 0.0, 0.6667, 0.0666], ["C", 0.0, 0.1667, 0.0666], ["Si", 0.1667, 0.5, 0.1068], ["Si", 0.3333, 0.8333, 0.1068], ["Si", 0.1667, 1.0, 0.1068], ["Si", 0.3333, 0.3333, 0.1068], ["Si", 0.5, 0.6667, 0.1068], ["Si", 0.5, 0.1667, 0.1068], ["Si", 0.6667, 0.5, 0.1068], ["Si", 0.8333, 0.8333, 0.1068], ["Si", 0.6667, 1.0, 0.1068], ["Si", 0.8333, 0.3333, 0.1068], ["Si", 0.0, 0.6667, 0.1068], ["Si", 0.0, 0.1667, 0.1068], ["C", 0.1667, 0.6667, 0.1202], ["C", 0.3333, 0.0, 0.1202], ["C", 0.1667, 0.1667, 0.1202], ["C", 0.3333, 0.5, 0.1202], ["C", 0.5, 0.8333, 0.1202], ["C", 0.5, 0.3333, 0.1202], ["C", 0.6667, 0.6667, 0.1202], ["C", 0.8333, 0.0, 0.1202], ["C", 0.6667, 0.1667, 0.1202], ["C", 0.8333, 0.5, 0.1202], ["C", 0.0, 0.8333, 0.1202], ["C", 0.0, 0.3333, 0.1202], ["Si", 0.1667, 0.6667, 0.1602], ["Si", 0.3333, 0.0, 0.1602], ["Si", 0.1667, 0.1667, 0.1602], ["Si", 0.3333, 0.5, 0.1602], ["Si", 0.5, 0.8333, 0.1602], ["Si", 0.5, 0.3333, 0.1602], ["Si", 0.6667, 0.6667, 0.1602], ["Si", 0.8333, 0.0, 0.1602], ["Si", 0.6667, 0.1667, 0.1602], ["Si", 0.8333, 0.5, 0.1602], ["Si", 0.0, 0.8333, 0.1602], ["Si", 0.0, 0.3333, 0.1602], ["C", 1.0, 0.5, 0.1734], ["C", 0.1667, 0.8333, 0.1734], ["C", 0.0, 0.0, 0.1734], ["C", 0.1667, 0.3333, 0.1734], ["C", 0.3333, 0.6667, 0.1734], ["C", 0.3333, 0.1667, 0.1734], ["C", 0.5, 0.5, 0.1734], ["C", 0.6667, 0.8333, 0.1734], ["C", 0.5, 1.0, 0.1734], ["C", 0.6667, 0.3333, 0.1734], ["C", 0.8333, 0.6667, 0.1734], ["C", 0.8333, 0.1667, 0.1734], ["Si", 1.0, 0.5, 0.2136], ["Si", 0.1667, 0.8333, 0.2136], ["Si", 0.0, 0.0, 0.2136], ["Si", 0.1667, 0.3333, 0.2136], ["Si", 0.3333, 0.6667, 0.2136], ["Si", 0.3333, 0.1667, 0.2136], ["Si", 0.5, 0.5, 0.2136], ["Si", 0.6667, 0.8333, 0.2136], ["Si", 0.5, 1.0, 0.2136], ["Si", 0.6667, 0.3333, 0.2136], ["Si", 0.8333, 0.6667, 0.2136], ["Si", 0.8333, 0.1667, 0.2136], ["C", 0.1667, 0.6667, 0.2269], ["C", 0.3333, 0.0, 0.2269], ["C", 0.1667, 0.1667, 0.2269], ["C", 0.3333, 0.5, 0.2269], ["C", 0.5, 0.8333, 0.2269], ["C", 0.5, 0.3333, 0.2269], ["C", 0.6667, 0.6667, 0.2269], ["C", 0.8333, 0.0, 0.2269], ["C", 0.6667, 0.1667, 0.2269], ["C", 0.8333, 0.5, 0.2269], ["C", 0.0, 0.8333, 0.2269], ["C", 0.0, 0.3333, 0.2269], ["H", 0.1667, 0.6667, 0.2496], ["H", 0.3333, 0.0, 0.2496], ["H", 0.1667, 0.1667, 0.2496], ["H", 0.3333, 0.5, 0.2496], ["H", 0.5, 0.8333, 0.2496], ["H", 0.5, 0.3333, 0.2496], ["H", 0.6667, 0.6667, 0.2496], ["H", 0.8333, 0.0, 0.2496], ["H", 0.6667, 0.1667, 0.2496], ["H", 0.8333, 0.5, 0.2496], ["H", 0.0, 0.8333, 0.2496], ["H", 0.0, 0.3333, 0.2496], ["Ge", 0.8119, 0.94, 0.7065], ["Ge", 0.2971, 0.3593, 0.8938], ["O", 0.2069, 0.4201, 0.7594], ["O", 0.9631, 0.9273, 0.7139], ["Al", 0.6421, 0.1486, 0.8465], ["Al", 0.4525, 0.4345, 0.6848], ["O", 0.4616, 0.3303, 0.714], ["O", 0.4778, 0.4043, 0.8956], ["O", 0.6664, 0.8243, 0.6178], ["O", 0.187, 0.8334, 0.6172], ["Ge", 0.3348, 0.843, 0.9432], ["O", 0.7746, 0.7267, 0.6683], ["O", 0.8361, 0.7038, 0.9625], ["O", 0.4016, 0.8913, 0.6669], ["O", 0.6359, 0.3297, 0.6156], ["O", 0.3, 0.967, 0.9211], ["O", 0.9199, 0.5501, 0.6669], ["O", 0.8309, 0.2516, 0.86], ["O", 0.1643, 0.3446, 0.967], ["Ge", 0.8877, 0.1199, 0.6499], ["O", 0.2837, 0.0676, 0.6559], ["O", 0.1375, 0.6367, 0.7764], ["O", 0.83, 0.141, 0.6169], ["O", 0.6858, 0.0816, 0.7627], ["Al", 0.6706, 0.9643, 0.933], ["O", 0.3375, 0.338, 0.6548], ["O", 0.8779, 0.2698, 0.6654], ["Ge", 0.4997, 0.9549, 0.7601], ["Ge", 0.6117, 0.3898, 0.8767], ["Ge", 0.8659, 0.8085, 0.7956], ["Ge", 0.0468, 0.8291, 0.7229], ["O", 0.9725, 0.9821, 0.7803], ["O", 0.9046, 0.8043, 0.8314], ["Ge", 0.7097, 0.2469, 0.7764], ["O", 0.1813, 0.6904, 0.9217], ["Al", 0.8263, 0.2887, 0.8958], ["O", 0.7919, 0.9078, 0.9184], ["Al", 0.9102, 0.371, 0.8301], ["O", 0.7005, 0.3281, 0.9644], ["O", 0.731, 0.1457, 0.9203], ["O", 0.0452, 0.1404, 0.6632], ["O", 0.2668, 0.8564, 0.872], ["O", 0.2322, 0.2095, 0.9192], ["Ge", 0.4218, 0.8368, 0.8777], ["Ge", 0.4949, 0.3501, 0.6319], ["O", 0.5588, 0.9691, 0.8569], ["O", 0.7378, 0.2357, 0.8131], ["O", 0.9521, 0.6423, 0.7296], ["O", 0.3145, 0.1758, 0.9654], ["Al", 0.1975, 0.5156, 0.7009], ["O", 0.1886, 0.853, 0.9662], ["O", 0.0219, 0.4183, 0.7141], ["O", 0.041, 0.0245, 0.6158], ["O", 0.2303, 0.3616, 0.8611], ["O", 0.3415, 0.2007, 0.6124], ["Al", 0.7951, 0.5864, 0.6531], ["Al", 0.3077, 0.4977, 0.6383], ["O", 0.3362, 0.6437, 0.6159], ["Al", 0.2031, 0.0441, 0.9386], ["O", 0.2247, 0.038, 0.8071], ["O", 0.7007, 0.2674, 0.7098], ["O", 0.4874, 0.9806, 0.9644], ["Al", 0.1839, 0.1487, 0.6401], ["Ge", 0.5859, 0.7177, 0.7565], ["O", 0.3156, 0.4443, 0.7078], ["O", 0.1517, 0.9063, 0.7537], ["O", 0.3512, 0.5904, 0.8093], ["Al", 0.5409, 0.2302, 0.7258], ["O", 0.1686, 0.8655, 0.6958], ["Ge", 0.6481, 0.7589, 0.6524], ["O", 0.6041, 0.4416, 0.6623], ["Al", 0.2728, 0.5211, 0.8425], ["Al", 0.8361, 0.3015, 0.9479], ["O", 0.816, 0.6422, 0.6172], ["Ge", 0.3263, 0.8585, 0.7008], ["Ge", 0.8611, 0.2726, 0.7042], ["O", 0.0462, 0.8933, 0.9207], ["O", 0.9751, 0.3794, 0.9189], ["Ge", 0.8864, 0.8581, 0.9405], ["O", 0.4779, 0.6141, 0.6635], ["O", 0.5478, 0.2356, 0.8556], ["O", 0.4712, 0.4756, 0.9646], ["O", 0.2907, 0.6936, 0.7128], ["O", 0.858, 0.1142, 0.7159], ["O", 0.6944, 0.7792, 0.7865], ["O", 0.0147, 0.0029, 0.9645], ["Ge", 0.1375, 0.8071, 0.8999], ["O", 0.2642, 0.2045, 0.7541], ["O", 0.4838, 0.0109, 0.6167], ["Ge", 0.3407, 0.3858, 0.7424], ["O", 0.1814, 0.3386, 0.6157], ["O", 0.8703, 0.657, 0.7823], ["O", 0.6642, 0.8619, 0.9648], ["O", 0.1737, 0.4964, 0.6631], ["O", 0.3123, 0.6729, 0.9637], ["O", 0.9929, 0.4749, 0.6156], ["Ge", 0.8758, 0.6484, 0.8505], ["Ge", 0.199, 0.5176, 0.7879], ["O", 0.4811, 0.86, 0.9156], ["O", 0.845, 0.1672, 0.9677], ["O", 0.0038, 0.4818, 0.9655], ["O", 0.7449, 0.9495, 0.6694], ["O", 0.3574, 0.6589, 0.8674], ["O", 0.5077, 0.5307, 0.755], ["O", 0.4444, 0.0046, 0.7263], ["O", 0.9254, 0.5377, 0.8328], ["O", 0.8805, 0.3971, 0.769], ["O", 0.9732, 0.7008, 0.8822], ["Al", 0.1413, 0.5089, 0.937], ["O", 0.5695, 0.2619, 0.7623], ["Ge", 0.1591, 0.0499, 0.7742], ["Ge", 0.2655, 0.8936, 0.8126], ["Ge", 0.9619, 0.5854, 0.7641], ["O", 0.6632, 0.7951, 0.7228], ["O", 0.2775, 0.4641, 0.9213], ["O", 0.4905, 0.4954, 0.6135], ["Ge", 0.3319, 0.9531, 0.6397], ["Al", 0.3094, 0.3477, 0.9482], ["O", 0.4598, 0.7764, 0.7599], ["Al", 0.9989, 0.4631, 0.6517], ["O", 0.0897, 0.4209, 0.8197], ["O", 0.6899, 0.5523, 0.857], ["O", 0.4255, 0.9836, 0.7899], ["O", 0.7426, 0.3928, 0.8987]]}, "definitions": "The barrier for holes is the channel's valence edge less the insulator's, and that for electrons is the insulator's conduction edge less the channel's. By our own rule, the glass's valence edge passes over one filled level for every 20 anions, which in oxides usually puts it 0.2 to 0.7 eV under the highest, and with nitrogen can put it further. Its conduction edge passes over up to as many empty levels that are spread over fewer than ten atoms.", "run_times": ["r²SCAN and HSE06 on the channel's crystal (8 atoms): 8 s on 16 vCPUs (Intel Xeon).", "melt, quench and vibrations of the glass with PET-MAD, 6 runs (112 atoms): 2,410 to 2,509 s each on 4 vCPUs (AMD EPYC).", "r²SCAN relaxation of the glass in the DFT code, 6 runs (112 atoms): 117 to 485 s each on 16 vCPUs (AMD EPYC, Intel Xeon).", "levels of the glass in the DFT code, once with HSE06 and twice with dielectric-dependent PBE0, 6 runs (112 atoms): 287 to 1,444 s each on 16 vCPUs (AMD EPYC, Intel Xeon).", "melt and quench of the insulator on the channel with PET-MAD, 10 runs (292 atoms): 1,281 to 2,148 s each on 16 vCPUs (AMD EPYC, Intel Xeon).", "r²SCAN relaxation of the stack in the DFT code, 10 runs (388 atoms): 254 to 782 s each on 16 vCPUs (Intel Xeon)."]}